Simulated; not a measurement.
{"material": "amorphous Pr₀.₆Sc₀.₄O₁.₅ on 4H-SiC", "family": "amorphous insulators on GaN and silicon carbide", "design": {"channel": "4H-SiC", "host": "Pr", "guest": "Sc", "share": 0.4, "nitrogen": 0}, "what": "one periodic stack of amorphous Pr₀.₆Sc₀.₄O₁.₅ and 4H-SiC(0001), with two interfaces", "formula": "Pr23Sc15C120H24O69Si120", "method": "Quenched from the melt with the learned potential PET-MAD, and partly relaxed in r²SCAN (our DFT code) with the channel's inner planes held. The barriers use this stack's line-up, HSE06 edges for the channel, and dielectric-dependent PBE0 edges for the vibrating glass. The channel is two mirrored halves, whose backs are capped with hydrogen and face each other across a gap.", "check_against_measurements": {"summary": "Barriers for holes were compared with 18 photoemission values from three groups, mostly of simple oxides on GaN. A change of insulator within one group's values was 0.63 eV off, against 1.03 eV for predicting no change, but among the metal oxides alone it was hardly better than predicting no change. Barriers for electrons failed the same check (1.6 eV off, no better than no change), and oxynitrides, the interface's own dipole and the other properties are unchecked.", "properties": {"barrier for holes": {"bar": "missed, with an error in a change of 0.63 eV, where 0.5 was allowed and predicting no change gives 1.03", "least_change_taken_as_resolved": "0.65 eV"}}, "failed": {"barrier for electrons": "an error in a change of 1.63 eV, against a bar of 0.50 and 1.60 for predicting no change"}}, "known_limit": "Against 12 measured cases on GaN and SiC, ten of this method's conduction edges were within about 0.8 eV, as often high as low. MgO's was about 3 eV too low, and that of an oxide of Al and Ti 1.5 eV too high. So a change in the barrier for electrons between insulators was no better than predicting none. Where our DFT code holds a lanthanide's 4f shell in the core, it uses pslibrary's PAW files with an added f projector. That projector was set by agreement with VASP, so a repeat in VASP isn't wholly independent.", "caveats": ["The learned potential treated Pr as La. DFT has Pr with its 4f shell in the core, so the edges leave out any 4f levels.", "By our own rule, a cell is partly crystallised if its cations' strongest Bragg peak is over half a perfect crystal's. Glassy ones have 0.15 to 0.4 of it, and some lie between.", "The hybrid's gaps of these glasses can miss those of real films by about 2 eV either way. Silica's is 9.9 eV against a measured 8.9 (Afanas'ev and Stesmans, 2000), and MgO's barriers on GaN are 2.3 eV for holes and 0.1 for electrons, against a measured 1.2 and 2.8 (Supardan and colleagues, 2019)."], "quench_ps": 13.8, "partly_crystallised": false, "strongest_bragg_peak_of_the_cations": 0.345, "barriers_ev": {"electrons": -0.093, "holes": 2.343}, "r2scan_gap_at_one_k_point_ev": 1.155, "largest_force_left_ev_angstrom": 0.142, "structure_from_learned_potential": {"lattice_angstrom": [[9.228, 5.328, 0.0], [-9.228, 5.328, 0.0], [0.0, 0.0, 45.739]], "sites_fractional": [["Si", 0.0056, 0.5042, 0.5994], ["Si", 0.1683, 0.8359, 0.6008], ["Si", 0.0017, 0.0047, 0.6], ["Si", 0.1748, 0.3421, 0.5977], ["Si", 0.3367, 0.6722, 0.5988], ["Si", 0.3364, 0.1723, 0.5997], ["Si", 0.5038, 0.5048, 0.5974], ["Si", 0.6697, 0.8368, 0.6023], ["Si", 0.5023, 0.0045, 0.6007], ["Si", 0.6691, 0.3364, 0.5981], ["Si", 0.8355, 0.665, 0.5993], ["Si", 0.8374, 0.1717, 0.6007], ["C", 0.1696, 0.6713, 0.5856], ["C", 0.3345, 0.0031, 0.5867], ["C", 0.1693, 0.1701, 0.5857], ["C", 0.3391, 0.5077, 0.5843], ["C", 0.5047, 0.8382, 0.5867], ["C", 0.502, 0.3363, 0.5848], ["C", 0.6713, 0.6723, 0.5861], ["C", 0.834, 0.0028, 0.5869], ["C", 0.6696, 0.1689, 0.5861], ["C", 0.8375, 0.5008, 0.5851], ["C", 0.0023, 0.8363, 0.5866], ["C", 0.0033, 0.3367, 0.5858], ["Si", 0.167, 0.6676, 0.5442], ["Si", 0.3333, 0.0003, 0.5448], ["Si", 0.1669, 0.1668, 0.5443], ["Si", 0.3343, 0.5016, 0.5435], ["Si", 0.5014, 0.8344, 0.5448], ["Si", 0.5, 0.3334, 0.5438], ["Si", 0.6677, 0.6685, 0.5444], ["Si", 0.8328, 0.0001, 0.5449], ["Si", 0.6672, 0.1666, 0.5445], ["Si", 0.8342, 0.5001, 0.544], ["Si", 0.0006, 0.834, 0.5447], ["Si", 0.9999, 0.3336, 0.5443], ["C", 0.1667, 0.5, 0.5305], ["C", 0.3333, 0.8333, 0.5305], ["C", 0.1667, 1.0, 0.5305], ["C", 0.3333, 0.3333, 0.5305], ["C", 0.5, 0.6667, 0.5305], ["C", 0.5, 0.1667, 0.5305], ["C", 0.6667, 0.5, 0.5305], ["C", 0.8333, 0.8333, 0.5305], ["C", 0.6667, 1.0, 0.5305], ["C", 0.8333, 0.3333, 0.5305], ["C", 0.0, 0.6667, 0.5305], ["C", 0.0, 0.1667, 0.5305], ["Si", 0.1667, 0.5, 0.489], ["Si", 0.3333, 0.8333, 0.489], ["Si", 0.1667, 1.0, 0.489], ["Si", 0.3333, 0.3333, 0.489], ["Si", 0.5, 0.6667, 0.489], ["Si", 0.5, 0.1667, 0.489], ["Si", 0.6667, 0.5, 0.489], ["Si", 0.8333, 0.8333, 0.489], ["Si", 0.6667, 1.0, 0.489], ["Si", 0.8333, 0.3333, 0.489], ["Si", 0.0, 0.6667, 0.489], ["Si", 0.0, 0.1667, 0.489], ["C", 0.1667, 0.6667, 0.4753], ["C", 0.3333, 0.0, 0.4753], ["C", 0.1667, 0.1667, 0.4753], ["C", 0.3333, 0.5, 0.4753], ["C", 0.5, 0.8333, 0.4753], ["C", 0.5, 0.3333, 0.4753], ["C", 0.6667, 0.6667, 0.4753], ["C", 0.8333, 0.0, 0.4753], ["C", 0.6667, 0.1667, 0.4753], ["C", 0.8333, 0.5, 0.4753], ["C", 0.0, 0.8333, 0.4753], ["C", 0.0, 0.3333, 0.4753], ["Si", 0.1667, 0.6667, 0.434], ["Si", 0.3333, 0.0, 0.434], ["Si", 0.1667, 0.1667, 0.434], ["Si", 0.3333, 0.5, 0.434], ["Si", 0.5, 0.8333, 0.434], ["Si", 0.5, 0.3333, 0.434], ["Si", 0.6667, 0.6667, 0.434], ["Si", 0.8333, 0.0, 0.434], ["Si", 0.6667, 0.1667, 0.434], ["Si", 0.8333, 0.5, 0.434], ["Si", 0.0, 0.8333, 0.434], ["Si", 0.0, 0.3333, 0.434], ["C", 1.0, 0.5, 0.4204], ["C", 0.1667, 0.8333, 0.4204], ["C", 0.0, 0.0, 0.4204], ["C", 0.1667, 0.3333, 0.4204], ["C", 0.3333, 0.6667, 0.4204], ["C", 0.3333, 0.1667, 0.4204], ["C", 0.5, 0.5, 0.4204], ["C", 0.6667, 0.8333, 0.4204], ["C", 0.5, 1.0, 0.4204], ["C", 0.6667, 0.3333, 0.4204], ["C", 0.8333, 0.6667, 0.4204], ["C", 0.8333, 0.1667, 0.4204], ["Si", 1.0, 0.5, 0.379], ["Si", 0.1667, 0.8333, 0.379], ["Si", 0.0, 0.0, 0.379], ["Si", 0.1667, 0.3333, 0.379], ["Si", 0.3333, 0.6667, 0.379], ["Si", 0.3333, 0.1667, 0.379], ["Si", 0.5, 0.5, 0.379], ["Si", 0.6667, 0.8333, 0.379], ["Si", 0.5, 1.0, 0.379], ["Si", 0.6667, 0.3333, 0.379], ["Si", 0.8333, 0.6667, 0.379], ["Si", 0.8333, 0.1667, 0.379], ["C", 0.1667, 0.6667, 0.3652], ["C", 0.3333, 0.0, 0.3652], ["C", 0.1667, 0.1667, 0.3652], ["C", 0.3333, 0.5, 0.3652], ["C", 0.5, 0.8333, 0.3652], ["C", 0.5, 0.3333, 0.3652], ["C", 0.6667, 0.6667, 0.3652], ["C", 0.8333, 0.0, 0.3652], ["C", 0.6667, 0.1667, 0.3652], ["C", 0.8333, 0.5, 0.3652], ["C", 0.0, 0.8333, 0.3652], ["C", 0.0, 0.3333, 0.3652], ["H", 0.1667, 0.6667, 0.3418], ["H", 0.3333, 0.0, 0.3418], ["H", 0.1667, 0.1667, 0.3418], ["H", 0.3333, 0.5, 0.3418], ["H", 0.5, 0.8333, 0.3418], ["H", 0.5, 0.3333, 0.3418], ["H", 0.6667, 0.6667, 0.3418], ["H", 0.8333, 0.0, 0.3418], ["H", 0.6667, 0.1667, 0.3418], ["H", 0.8333, 0.5, 0.3418], ["H", 0.0, 0.8333, 0.3418], ["H", 0.0, 0.3333, 0.3418], ["Si", 0.9942, 0.4999, 0.9998], ["Si", 0.1608, 0.8282, 0.9996], ["Si", 0.0005, 0.0027, 0.9998], ["Si", 0.1627, 0.3348, 0.9994], ["Si", 0.3287, 0.6644, 0.9989], ["Si", 0.327, 0.1669, 0.9984], ["Si", 0.5025, 0.4993, 0.9986], ["Si", 0.6659, 0.8356, 0.0009], ["Si", 0.4974, 0.9993, 0.9989], ["Si", 0.6622, 0.3267, 0.9992], ["Si", 0.8308, 0.6689, 0.0051], ["Si", 0.8314, 0.162, 0.9995], ["C", 0.1628, 0.6638, 0.0139], ["C", 0.3294, 0.9991, 0.0127], ["C", 0.1644, 0.1687, 0.0139], ["C", 0.334, 0.4996, 0.0128], ["C", 0.4963, 0.8324, 0.0134], ["C", 0.4977, 0.3309, 0.0128], ["C", 0.663, 0.6671, 0.0147], ["C", 0.8336, 0.9993, 0.0146], ["C", 0.665, 0.1639, 0.0137], ["C", 0.8271, 0.4975, 0.0141], ["C", 0.9992, 0.8353, 0.0144], ["C", 0.9956, 0.3332, 0.0134], ["Si", 0.1664, 0.6661, 0.0548], ["Si", 0.3329, 0.0, 0.0542], ["Si", 0.1665, 0.1673, 0.0548], ["Si", 0.3336, 0.4999, 0.0543], ["Si", 0.499, 0.8333, 0.0546], ["Si", 0.4992, 0.3325, 0.0544], ["Si", 0.6659, 0.6666, 0.0557], ["Si", 0.8337, 0.0003, 0.0552], ["Si", 0.6662, 0.166, 0.0547], ["Si", 0.8322, 0.4993, 0.0554], ["Si", 0.0001, 0.834, 0.0555], ["Si", 0.9993, 0.3333, 0.0546], ["C", 0.1667, 0.5, 0.0687], ["C", 0.3333, 0.8333, 0.0687], ["C", 0.1667, 1.0, 0.0687], ["C", 0.3333, 0.3333, 0.0687], ["C", 0.5, 0.6667, 0.0687], ["C", 0.5, 0.1667, 0.0687], ["C", 0.6667, 0.5, 0.0687], ["C", 0.8333, 0.8333, 0.0687], ["C", 0.6667, 1.0, 0.0687], ["C", 0.8333, 0.3333, 0.0687], ["C", 0.0, 0.6667, 0.0687], ["C", 0.0, 0.1667, 0.0687], ["Si", 0.1667, 0.5, 0.1101], ["Si", 0.3333, 0.8333, 0.1101], ["Si", 0.1667, 1.0, 0.1101], ["Si", 0.3333, 0.3333, 0.1101], ["Si", 0.5, 0.6667, 0.1101], ["Si", 0.5, 0.1667, 0.1101], ["Si", 0.6667, 0.5, 0.1101], ["Si", 0.8333, 0.8333, 0.1101], ["Si", 0.6667, 1.0, 0.1101], ["Si", 0.8333, 0.3333, 0.1101], ["Si", 0.0, 0.6667, 0.1101], ["Si", 0.0, 0.1667, 0.1101], ["C", 0.1667, 0.6667, 0.1239], ["C", 0.3333, 0.0, 0.1239], ["C", 0.1667, 0.1667, 0.1239], ["C", 0.3333, 0.5, 0.1239], ["C", 0.5, 0.8333, 0.1239], ["C", 0.5, 0.3333, 0.1239], ["C", 0.6667, 0.6667, 0.1239], ["C", 0.8333, 0.0, 0.1239], ["C", 0.6667, 0.1667, 0.1239], ["C", 0.8333, 0.5, 0.1239], ["C", 0.0, 0.8333, 0.1239], ["C", 0.0, 0.3333, 0.1239], ["Si", 0.1667, 0.6667, 0.1652], ["Si", 0.3333, 0.0, 0.1652], ["Si", 0.1667, 0.1667, 0.1652], ["Si", 0.3333, 0.5, 0.1652], ["Si", 0.5, 0.8333, 0.1652], ["Si", 0.5, 0.3333, 0.1652], ["Si", 0.6667, 0.6667, 0.1652], ["Si", 0.8333, 0.0, 0.1652], ["Si", 0.6667, 0.1667, 0.1652], ["Si", 0.8333, 0.5, 0.1652], ["Si", 0.0, 0.8333, 0.1652], ["Si", 0.0, 0.3333, 0.1652], ["C", 1.0, 0.5, 0.1788], ["C", 0.1667, 0.8333, 0.1788], ["C", 0.0, 0.0, 0.1788], ["C", 0.1667, 0.3333, 0.1788], ["C", 0.3333, 0.6667, 0.1788], ["C", 0.3333, 0.1667, 0.1788], ["C", 0.5, 0.5, 0.1788], ["C", 0.6667, 0.8333, 0.1788], ["C", 0.5, 1.0, 0.1788], ["C", 0.6667, 0.3333, 0.1788], ["C", 0.8333, 0.6667, 0.1788], ["C", 0.8333, 0.1667, 0.1788], ["Si", 1.0, 0.5, 0.2202], ["Si", 0.1667, 0.8333, 0.2202], ["Si", 0.0, 0.0, 0.2202], ["Si", 0.1667, 0.3333, 0.2202], ["Si", 0.3333, 0.6667, 0.2202], ["Si", 0.3333, 0.1667, 0.2202], ["Si", 0.5, 0.5, 0.2202], ["Si", 0.6667, 0.8333, 0.2202], ["Si", 0.5, 1.0, 0.2202], ["Si", 0.6667, 0.3333, 0.2202], ["Si", 0.8333, 0.6667, 0.2202], ["Si", 0.8333, 0.1667, 0.2202], ["C", 0.1667, 0.6667, 0.234], ["C", 0.3333, 0.0, 0.234], ["C", 0.1667, 0.1667, 0.234], ["C", 0.3333, 0.5, 0.234], ["C", 0.5, 0.8333, 0.234], ["C", 0.5, 0.3333, 0.234], ["C", 0.6667, 0.6667, 0.234], ["C", 0.8333, 0.0, 0.234], ["C", 0.6667, 0.1667, 0.234], ["C", 0.8333, 0.5, 0.234], ["C", 0.0, 0.8333, 0.234], ["C", 0.0, 0.3333, 0.234], ["H", 0.1667, 0.6667, 0.2574], ["H", 0.3333, 0.0, 0.2574], ["H", 0.1667, 0.1667, 0.2574], ["H", 0.3333, 0.5, 0.2574], ["H", 0.5, 0.8333, 0.2574], ["H", 0.5, 0.3333, 0.2574], ["H", 0.6667, 0.6667, 0.2574], ["H", 0.8333, 0.0, 0.2574], ["H", 0.6667, 0.1667, 0.2574], ["H", 0.8333, 0.5, 0.2574], ["H", 0.0, 0.8333, 0.2574], ["H", 0.0, 0.3333, 0.2574], ["O", 0.9764, 0.5067, 0.9647], ["Pr", 0.1135, 0.5165, 0.9251], ["O", 0.0741, 0.4727, 0.8658], ["Pr", 0.7485, 0.7006, 0.87], ["O", 0.384, 0.8491, 0.6924], ["O", 0.5323, 0.5137, 0.9635], ["O", 0.1689, 0.8306, 0.6374], ["Pr", 0.2846, 0.4831, 0.7305], ["O", 0.2026, 0.5187, 0.688], ["O", 0.7984, 0.4197, 0.7472], ["Sc", 0.5142, 0.3576, 0.6586], ["O", 0.7735, 0.7559, 0.9203], ["O", 0.248, 0.6694, 0.7492], ["O", 0.6718, 0.8361, 0.9657], ["O", 0.3342, 0.1069, 0.7398], ["O", 0.8825, 0.249, 0.6959], ["O", 0.7017, 0.996, 0.9099], ["Pr", 0.7238, 0.4319, 0.7983], ["O", 0.5043, 0.5045, 0.6334], ["Pr", 0.0189, 0.643, 0.7418], ["Pr", 0.4707, 0.6349, 0.6692], ["Pr", 0.1466, 0.0897, 0.858], ["O", 0.8334, 0.6489, 0.6345], ["O", 0.8493, 0.0029, 0.7738], ["O", 0.6645, 0.34, 0.6339], ["Sc", 0.7063, 0.839, 0.743], ["O", 0.2946, 0.7605, 0.9028], ["Sc", 0.2875, 0.0099, 0.7775], ["Pr", 0.0806, 0.0527, 0.7358], ["O", 0.773, 0.2193, 0.8526], ["Pr", 0.8338, 0.4275, 0.6714], ["Pr", 0.3007, 0.9721, 0.9316], ["O", 0.8433, 0.1794, 0.637], ["O", 0.6747, 0.509, 0.6872], ["O", 0.1024, 0.2819, 0.8284], ["Pr", 0.4974, 0.6652, 0.9314], ["Pr", 0.8561, 0.2195, 0.7456], ["O", 0.092, 0.5828, 0.8031], ["O", 0.7499, 0.688, 0.7633], ["O", 0.8235, 0.1395, 0.9643], ["O", 0.0071, 0.1128, 0.9052], ["O", 0.6656, 0.834, 0.6393], ["Sc", 0.2461, 0.298, 0.7974], ["O", 0.5557, 0.7882, 0.7812], ["O", 0.8109, 0.2617, 0.7947], ["O", 0.6718, 0.3222, 0.9636], ["Pr", 0.32, 0.0167, 0.6732], ["O", 0.0173, 0.5133, 0.6357], ["O", 0.3398, 0.52, 0.7995], ["Sc", 0.4647, 0.2328, 0.8793], ["Sc", 0.5541, 0.6021, 0.7885], ["O", 0.8583, 0.2988, 0.9106], ["Pr", 0.5466, 0.3461, 0.727], ["O", 0.5009, 0.0086, 0.9633], ["O", 0.85, 0.9194, 0.7108], ["O", 0.1294, 0.2774, 0.7575], ["Sc", 0.1957, 0.2368, 0.9319], ["Sc", 0.3127, 0.6984, 0.7951], ["Sc", 0.1774, 0.6624, 0.6627], ["O", 0.2789, 0.4351, 0.9104], ["Pr", 0.7933, 0.5574, 0.9393], ["O", 0.687, 0.6293, 0.8205], ["Sc", 0.6834, 0.1616, 0.9365], ["O", 0.5275, 0.6884, 0.8798], ["O", 0.3463, 0.1853, 0.6359], ["O", 0.0055, 0.0059, 0.9643], ["O", 0.3121, 0.1684, 0.963], ["Sc", 0.4379, 0.8502, 0.7348], ["Sc", 0.8255, 0.4082, 0.8777], ["O", 0.9911, 0.8394, 0.8483], ["O", 0.0242, 0.6725, 0.6916], ["O", 0.2893, 0.1633, 0.9035], ["O", 0.1247, 0.0379, 0.6891], ["Pr", 0.9087, 0.814, 0.6695], ["O", 0.5591, 0.2094, 0.6871], ["O", 0.8634, 0.5075, 0.8379], ["O", 0.3792, 0.377, 0.6949], ["O", 0.3349, 0.6758, 0.6349], ["O", 0.4818, 0.3858, 0.7772], ["O", 0.1945, 0.3615, 0.6327], ["O", 0.3714, 0.3087, 0.8477], ["Pr", 0.0715, 0.2241, 0.667], ["O", 0.647, 0.0084, 0.7326], ["O", 0.4085, 0.9231, 0.7819], ["O", 0.3215, 0.6602, 0.9636], ["Pr", 0.6819, 0.0139, 0.8086], ["O", 0.9537, 0.6048, 0.9004], ["Sc", 0.9836, 0.3851, 0.8252], ["Pr", 0.9134, 0.8545, 0.801], ["Pr", 0.3173, 0.4986, 0.8588], ["O", 0.5094, 0.7037, 0.7228], ["O", 0.3506, 0.7428, 0.838], ["Pr", 0.121, 0.7155, 0.8562], ["O", 0.1779, 0.082, 0.8023], ["O", 0.7923, 0.9635, 0.8468], ["O", 0.1545, 0.3398, 0.9641], ["O", 0.0819, 0.8586, 0.7642], ["O", 0.1429, 0.8161, 0.9648], ["O", 0.6516, 0.4297, 0.8903], ["O", 0.5281, 0.1168, 0.9057], ["Pr", 0.4895, 0.9087, 0.8752], ["Pr", 0.6637, 0.0412, 0.6728], ["O", 0.9996, 0.0111, 0.6359], ["Sc", 0.8416, 0.9621, 0.937], ["Sc", 0.8525, 0.1318, 0.8815], ["O", 0.5023, 0.0093, 0.6365], ["O", 0.3268, 0.0075, 0.8613]]}, "structure_after_r2scan": {"lattice_angstrom": [[9.228, 5.328, 0.0], [-9.228, 5.328, 0.0], [0.0, 0.0, 45.739]], "sites_fractional": [["Si", 0.0041, 0.5021, 0.599], ["Si", 0.1674, 0.8335, 0.601], ["Si", 0.9998, 0.0002, 0.5999], ["Si", 0.1735, 0.3395, 0.598], ["Si", 0.3355, 0.6695, 0.598], ["Si", 0.3369, 0.1702, 0.6], ["Si", 0.5031, 0.502, 0.5971], ["Si", 0.6668, 0.8341, 0.6017], ["Si", 0.5021, 0.0021, 0.6003], ["Si", 0.6705, 0.3348, 0.598], ["Si", 0.8329, 0.6636, 0.5988], ["Si", 0.8368, 0.1695, 0.6005], ["C", 0.1685, 0.6694, 0.5855], ["C", 0.3339, 0.0009, 0.5869], ["C", 0.1686, 0.1675, 0.5861], ["C", 0.338, 0.5046, 0.5842], ["C", 0.503, 0.8362, 0.5861], ["C", 0.5024, 0.3342, 0.5849], ["C", 0.669, 0.6703, 0.5856], ["C", 0.8331, 0.0005, 0.5868], ["C", 0.6693, 0.167, 0.5859], ["C", 0.837, 0.5001, 0.5848], ["C", 0.0017, 0.8339, 0.5865], ["C", 0.0025, 0.3348, 0.5857], ["Si", 0.1667, 0.6674, 0.5442], ["Si", 0.333, 0.9998, 0.5448], ["Si", 0.1669, 0.1663, 0.5445], ["Si", 0.3342, 0.501, 0.5435], ["Si", 0.5011, 0.834, 0.5446], ["Si", 0.5001, 0.333, 0.5439], ["Si", 0.6671, 0.6681, 0.5443], ["Si", 0.8326, 0.9997, 0.5449], ["Si", 0.6672, 0.1663, 0.5445], ["Si", 0.8342, 0.4998, 0.5439], ["Si", 0.0006, 0.8335, 0.5447], ["Si", 0.9998, 0.3332, 0.5443], ["C", 0.1667, 0.5, 0.5305], ["C", 0.3333, 0.8333, 0.5305], ["C", 0.1667, 1.0, 0.5305], ["C", 0.3333, 0.3333, 0.5305], ["C", 0.5, 0.6667, 0.5305], ["C", 0.5, 0.1667, 0.5305], ["C", 0.6667, 0.5, 0.5305], ["C", 0.8333, 0.8333, 0.5305], ["C", 0.6667, 1.0, 0.5305], ["C", 0.8333, 0.3333, 0.5305], ["C", 0.0, 0.6667, 0.5305], ["C", 0.0, 0.1667, 0.5305], ["Si", 0.1667, 0.5, 0.489], ["Si", 0.3333, 0.8333, 0.489], ["Si", 0.1667, 1.0, 0.489], ["Si", 0.3333, 0.3333, 0.489], ["Si", 0.5, 0.6667, 0.489], ["Si", 0.5, 0.1667, 0.489], ["Si", 0.6667, 0.5, 0.489], ["Si", 0.8333, 0.8333, 0.489], ["Si", 0.6667, 1.0, 0.489], ["Si", 0.8333, 0.3333, 0.489], ["Si", 0.0, 0.6667, 0.489], ["Si", 0.0, 0.1667, 0.489], ["C", 0.1667, 0.6667, 0.4753], ["C", 0.3333, 0.0, 0.4753], ["C", 0.1667, 0.1667, 0.4753], ["C", 0.3333, 0.5, 0.4753], ["C", 0.5, 0.8333, 0.4753], ["C", 0.5, 0.3333, 0.4753], ["C", 0.6667, 0.6667, 0.4753], ["C", 0.8333, 0.0, 0.4753], ["C", 0.6667, 0.1667, 0.4753], ["C", 0.8333, 0.5, 0.4753], ["C", 0.0, 0.8333, 0.4753], ["C", 0.0, 0.3333, 0.4753], ["Si", 0.1667, 0.6667, 0.434], ["Si", 0.3333, 0.0, 0.434], ["Si", 0.1667, 0.1667, 0.434], ["Si", 0.3333, 0.5, 0.434], ["Si", 0.5, 0.8333, 0.434], ["Si", 0.5, 0.3333, 0.434], ["Si", 0.6667, 0.6667, 0.434], ["Si", 0.8333, 0.0, 0.434], ["Si", 0.6667, 0.1667, 0.434], ["Si", 0.8333, 0.5, 0.434], ["Si", 0.0, 0.8333, 0.434], ["Si", 0.0, 0.3333, 0.434], ["C", 1.0, 0.5, 0.4204], ["C", 0.1667, 0.8333, 0.4204], ["C", 0.0, 0.0, 0.4204], ["C", 0.1667, 0.3333, 0.4204], ["C", 0.3333, 0.6667, 0.4204], ["C", 0.3333, 0.1667, 0.4204], ["C", 0.5, 0.5, 0.4204], ["C", 0.6667, 0.8333, 0.4204], ["C", 0.5, 1.0, 0.4204], ["C", 0.6667, 0.3333, 0.4204], ["C", 0.8333, 0.6667, 0.4204], ["C", 0.8333, 0.1667, 0.4204], ["Si", 1.0, 0.5, 0.379], ["Si", 0.1667, 0.8333, 0.379], ["Si", 0.0, 0.0, 0.379], ["Si", 0.1667, 0.3333, 0.379], ["Si", 0.3333, 0.6667, 0.379], ["Si", 0.3333, 0.1667, 0.379], ["Si", 0.5, 0.5, 0.379], ["Si", 0.6667, 0.8333, 0.379], ["Si", 0.5, 1.0, 0.379], ["Si", 0.6667, 0.3333, 0.379], ["Si", 0.8333, 0.6667, 0.379], ["Si", 0.8333, 0.1667, 0.379], ["C", 0.1667, 0.6667, 0.3652], ["C", 0.3333, 0.0, 0.3652], ["C", 0.1667, 0.1667, 0.3652], ["C", 0.3333, 0.5, 0.3652], ["C", 0.5, 0.8333, 0.3652], ["C", 0.5, 0.3333, 0.3652], ["C", 0.6667, 0.6667, 0.3652], ["C", 0.8333, 0.0, 0.3652], ["C", 0.6667, 0.1667, 0.3652], ["C", 0.8333, 0.5, 0.3652], ["C", 0.0, 0.8333, 0.3652], ["C", 0.0, 0.3333, 0.3652], ["H", 0.1667, 0.6667, 0.3418], ["H", 0.3333, 0.0, 0.3418], ["H", 0.1667, 0.1667, 0.3418], ["H", 0.3333, 0.5, 0.3418], ["H", 0.5, 0.8333, 0.3418], ["H", 0.5, 0.3333, 0.3418], ["H", 0.6667, 0.6667, 0.3418], ["H", 0.8333, 0.0, 0.3418], ["H", 0.6667, 0.1667, 0.3418], ["H", 0.8333, 0.5, 0.3418], ["H", 0.0, 0.8333, 0.3418], ["H", 0.0, 0.3333, 0.3418], ["Si", 0.9961, 0.4987, 0.9995], ["Si", 0.1605, 0.8264, 0.9989], ["Si", 1.0, 0.0032, 0.9995], ["Si", 0.1627, 0.333, 0.9993], ["Si", 0.3287, 0.6619, 0.9988], ["Si", 0.3266, 0.1629, 0.9982], ["Si", 0.5023, 0.4954, 0.9985], ["Si", 0.664, 0.8337, 0.0008], ["Si", 0.496, 0.9972, 0.9986], ["Si", 0.6606, 0.3243, 0.9984], ["Si", 0.8306, 0.6675, 0.0097], ["Si", 0.8304, 0.16, 0.9992], ["C", 0.1632, 0.6629, 0.0136], ["C", 0.3285, 0.9963, 0.0124], ["C", 0.1645, 0.1671, 0.0136], ["C", 0.3343, 0.4977, 0.0126], ["C", 0.4955, 0.8308, 0.0131], ["C", 0.4972, 0.3279, 0.0126], ["C", 0.6626, 0.6653, 0.0146], ["C", 0.8324, 0.9973, 0.0143], ["C", 0.6644, 0.1627, 0.0131], ["C", 0.8273, 0.4968, 0.0133], ["C", 0.999, 0.8347, 0.0139], ["C", 0.9953, 0.3315, 0.0131], ["Si", 0.167, 0.666, 0.0546], ["Si", 0.3329, 0.9992, 0.0541], ["Si", 0.1664, 0.1673, 0.0546], ["Si", 0.3334, 0.499, 0.0542], ["Si", 0.4988, 0.8333, 0.0545], ["Si", 0.4986, 0.3313, 0.0542], ["Si", 0.665, 0.6664, 0.0562], ["Si", 0.8335, 0.0003, 0.055], ["Si", 0.6656, 0.1655, 0.0544], ["Si", 0.832, 0.4984, 0.0558], ["Si", 0.0009, 0.8348, 0.0559], ["Si", 0.9995, 0.3329, 0.0545], ["C", 0.1667, 0.5, 0.0687], ["C", 0.3333, 0.8333, 0.0687], ["C", 0.1667, 1.0, 0.0687], ["C", 0.3333, 0.3333, 0.0687], ["C", 0.5, 0.6667, 0.0687], ["C", 0.5, 0.1667, 0.0687], ["C", 0.6667, 0.5, 0.0687], ["C", 0.8333, 0.8333, 0.0687], ["C", 0.6667, 1.0, 0.0687], ["C", 0.8333, 0.3333, 0.0687], ["C", 0.0, 0.6667, 0.0687], ["C", 0.0, 0.1667, 0.0687], ["Si", 0.1667, 0.5, 0.1101], ["Si", 0.3333, 0.8333, 0.1101], ["Si", 0.1667, 1.0, 0.1101], ["Si", 0.3333, 0.3333, 0.1101], ["Si", 0.5, 0.6667, 0.1101], ["Si", 0.5, 0.1667, 0.1101], ["Si", 0.6667, 0.5, 0.1101], ["Si", 0.8333, 0.8333, 0.1101], ["Si", 0.6667, 1.0, 0.1101], ["Si", 0.8333, 0.3333, 0.1101], ["Si", 0.0, 0.6667, 0.1101], ["Si", 0.0, 0.1667, 0.1101], ["C", 0.1667, 0.6667, 0.1239], ["C", 0.3333, 0.0, 0.1239], ["C", 0.1667, 0.1667, 0.1239], ["C", 0.3333, 0.5, 0.1239], ["C", 0.5, 0.8333, 0.1239], ["C", 0.5, 0.3333, 0.1239], ["C", 0.6667, 0.6667, 0.1239], ["C", 0.8333, 0.0, 0.1239], ["C", 0.6667, 0.1667, 0.1239], ["C", 0.8333, 0.5, 0.1239], ["C", 0.0, 0.8333, 0.1239], ["C", 0.0, 0.3333, 0.1239], ["Si", 0.1667, 0.6667, 0.1652], ["Si", 0.3333, 0.0, 0.1652], ["Si", 0.1667, 0.1667, 0.1652], ["Si", 0.3333, 0.5, 0.1652], ["Si", 0.5, 0.8333, 0.1652], ["Si", 0.5, 0.3333, 0.1652], ["Si", 0.6667, 0.6667, 0.1652], ["Si", 0.8333, 0.0, 0.1652], ["Si", 0.6667, 0.1667, 0.1652], ["Si", 0.8333, 0.5, 0.1652], ["Si", 0.0, 0.8333, 0.1652], ["Si", 0.0, 0.3333, 0.1652], ["C", 1.0, 0.5, 0.1788], ["C", 0.1667, 0.8333, 0.1788], ["C", 0.0, 0.0, 0.1788], ["C", 0.1667, 0.3333, 0.1788], ["C", 0.3333, 0.6667, 0.1788], ["C", 0.3333, 0.1667, 0.1788], ["C", 0.5, 0.5, 0.1788], ["C", 0.6667, 0.8333, 0.1788], ["C", 0.5, 1.0, 0.1788], ["C", 0.6667, 0.3333, 0.1788], ["C", 0.8333, 0.6667, 0.1788], ["C", 0.8333, 0.1667, 0.1788], ["Si", 1.0, 0.5, 0.2202], ["Si", 0.1667, 0.8333, 0.2202], ["Si", 0.0, 0.0, 0.2202], ["Si", 0.1667, 0.3333, 0.2202], ["Si", 0.3333, 0.6667, 0.2202], ["Si", 0.3333, 0.1667, 0.2202], ["Si", 0.5, 0.5, 0.2202], ["Si", 0.6667, 0.8333, 0.2202], ["Si", 0.5, 1.0, 0.2202], ["Si", 0.6667, 0.3333, 0.2202], ["Si", 0.8333, 0.6667, 0.2202], ["Si", 0.8333, 0.1667, 0.2202], ["C", 0.1667, 0.6667, 0.234], ["C", 0.3333, 0.0, 0.234], ["C", 0.1667, 0.1667, 0.234], ["C", 0.3333, 0.5, 0.234], ["C", 0.5, 0.8333, 0.234], ["C", 0.5, 0.3333, 0.234], ["C", 0.6667, 0.6667, 0.234], ["C", 0.8333, 0.0, 0.234], ["C", 0.6667, 0.1667, 0.234], ["C", 0.8333, 0.5, 0.234], ["C", 0.0, 0.8333, 0.234], ["C", 0.0, 0.3333, 0.234], ["H", 0.1667, 0.6667, 0.2574], ["H", 0.3333, 0.0, 0.2574], ["H", 0.1667, 0.1667, 0.2574], ["H", 0.3333, 0.5, 0.2574], ["H", 0.5, 0.8333, 0.2574], ["H", 0.5, 0.3333, 0.2574], ["H", 0.6667, 0.6667, 0.2574], ["H", 0.8333, 0.0, 0.2574], ["H", 0.6667, 0.1667, 0.2574], ["H", 0.8333, 0.5, 0.2574], ["H", 0.0, 0.8333, 0.2574], ["H", 0.0, 0.3333, 0.2574], ["O", 0.977, 0.5035, 0.9645], ["Pr", 0.1159, 0.4976, 0.9263], ["O", 0.0754, 0.4534, 0.8656], ["Pr", 0.7426, 0.7059, 0.8697], ["O", 0.3933, 0.8349, 0.6904], ["O", 0.5384, 0.5098, 0.9636], ["O", 0.1664, 0.8265, 0.6381], ["Pr", 0.2921, 0.4618, 0.7287], ["O", 0.209, 0.5063, 0.6873], ["O", 0.8073, 0.3936, 0.7443], ["Sc", 0.5273, 0.3607, 0.6584], ["O", 0.7723, 0.7489, 0.9209], ["O", 0.2569, 0.6497, 0.7475], ["O", 0.6654, 0.8278, 0.9656], ["O", 0.3405, 0.0839, 0.7381], ["O", 0.891, 0.224, 0.6955], ["O", 0.6908, 0.9829, 0.9108], ["Pr", 0.7394, 0.4188, 0.7957], ["O", 0.5051, 0.4987, 0.6331], ["Pr", 0.0261, 0.6172, 0.7426], ["Pr", 0.466, 0.6284, 0.6674], ["Pr", 0.156, 0.0685, 0.8611], ["O", 0.824, 0.6479, 0.6337], ["O", 0.8472, 0.9687, 0.7735], ["O", 0.6722, 0.338, 0.6337], ["Sc", 0.7087, 0.8044, 0.7418], ["O", 0.3017, 0.7335, 0.905], ["Sc", 0.2989, 0.9958, 0.7769], ["Pr", 0.0853, 0.0255, 0.7352], ["O", 0.7894, 0.2215, 0.8528], ["Pr", 0.8388, 0.4014, 0.6717], ["Pr", 0.3029, 0.9511, 0.93], ["O", 0.843, 0.1753, 0.6369], ["O", 0.6888, 0.4903, 0.6873], ["O", 0.0845, 0.2469, 0.8288], ["Pr", 0.4927, 0.6513, 0.9317], ["Pr", 0.859, 0.1929, 0.7459], ["O", 0.0719, 0.5381, 0.7956], ["O", 0.7531, 0.6546, 0.7635], ["O", 0.8212, 0.1344, 0.9639], ["O", 0.9967, 0.0882, 0.9034], ["O", 0.6564, 0.8303, 0.6386], ["Sc", 0.2118, 0.2651, 0.7965], ["O", 0.5443, 0.748, 0.7774], ["O", 0.7883, 0.224, 0.7938], ["O", 0.6733, 0.3219, 0.9626], ["Pr", 0.3358, 0.0144, 0.6721], ["O", 0.0148, 0.5105, 0.6354], ["O", 0.3338, 0.4856, 0.7989], ["Sc", 0.4737, 0.2612, 0.8885], ["Sc", 0.5532, 0.5694, 0.7896], ["O", 0.8596, 0.2853, 0.9105], ["Pr", 0.5595, 0.3281, 0.7262], ["O", 0.4986, 0.0049, 0.9626], ["O", 0.8582, 0.8851, 0.7108], ["O", 0.1192, 0.2486, 0.7548], ["Sc", 0.1803, 0.2064, 0.9348], ["Sc", 0.3014, 0.6624, 0.794], ["Sc", 0.1777, 0.6516, 0.6625], ["O", 0.2783, 0.4107, 0.9108], ["Pr", 0.8037, 0.5583, 0.9391], ["O", 0.6911, 0.6166, 0.8209], ["Sc", 0.6809, 0.1557, 0.9367], ["O", 0.5151, 0.6688, 0.8801], ["O", 0.3513, 0.182, 0.6363], ["O", 0.0059, 0.0107, 0.9637], ["O", 0.3115, 0.158, 0.9628], ["Sc", 0.4441, 0.8265, 0.7329], ["Sc", 0.8301, 0.4008, 0.8786], ["O", 0.9818, 0.828, 0.8481], ["O", 0.0283, 0.6541, 0.6919], ["O", 0.2789, 0.1374, 0.9065], ["O", 0.1369, 0.0336, 0.6881], ["Pr", 0.9325, 0.8002, 0.6694], ["O", 0.5754, 0.1917, 0.6866], ["O", 0.8722, 0.4963, 0.838], ["O", 0.3958, 0.3697, 0.6949], ["O", 0.3319, 0.6713, 0.634], ["O", 0.5064, 0.3654, 0.7762], ["O", 0.1924, 0.3584, 0.6329], ["O", 0.3784, 0.2936, 0.8536], ["Pr", 0.0705, 0.204, 0.666], ["O", 0.6538, 0.9806, 0.732], ["O", 0.4137, 0.9018, 0.7831], ["O", 0.32, 0.6528, 0.9633], ["Pr", 0.6627, 0.9729, 0.8047], ["O", 0.9668, 0.5927, 0.9014], ["Sc", 0.969, 0.3565, 0.8266], ["Pr", 0.9195, 0.8272, 0.7998], ["Pr", 0.3076, 0.4772, 0.8604], ["O", 0.515, 0.6835, 0.7192], ["O", 0.3372, 0.7152, 0.8364], ["Pr", 0.1161, 0.6988, 0.8588], ["O", 0.1858, 0.0655, 0.8015], ["O", 0.7354, 0.9304, 0.8497], ["O", 0.1528, 0.334, 0.9638], ["O", 0.0911, 0.838, 0.7641], ["O", 0.1356, 0.8141, 0.964], ["O", 0.6686, 0.4448, 0.8946], ["O", 0.534, 0.1201, 0.9031], ["Pr", 0.4859, 0.8863, 0.8746], ["Pr", 0.6657, 0.0231, 0.672], ["O", 0.9949, 0.9988, 0.6358], ["Sc", 0.8323, 0.9511, 0.9375], ["Sc", 0.8435, 0.1152, 0.8819], ["O", 0.5028, 0.005, 0.636], ["O", 0.2845, 0.943, 0.8678]]}, "definitions": "The barrier for holes is the channel's valence edge less the insulator's, and that for electrons is the insulator's conduction edge less the channel's. By our own rule, the glass's valence edge passes over one filled level for every 20 anions, which in oxides usually puts it 0.2 to 0.7 eV under the highest, and with nitrogen can put it further. Its conduction edge passes over up to as many empty levels that are spread over fewer than ten atoms.", "run_times": ["r²SCAN and HSE06 on the channel's crystal in our DFT code (8 atoms): 8 s on 16 vCPUs (Intel Xeon).", "melt, quench and vibrations of the glass with PET-MAD, 6 runs (100 atoms): 1,997 to 2,659 s each on 4 vCPUs (AMD EPYC).", "r²SCAN relaxation of the glass in our DFT code, 6 runs (100 atoms): 139 to 370 s each on 16 vCPUs (AMD EPYC, Intel Xeon).", "levels of the glass in our DFT code, once with HSE06 and twice with dielectric-dependent PBE0, 6 runs (100 atoms): 253 to 613 s each on 16 vCPUs (AMD EPYC, Intel Xeon).", "melt and quench of the insulator on the channel with PET-MAD, 10 runs (275 atoms): 753 to 2,387 s each on 16 vCPUs (AMD EPYC, Intel Xeon).", "r²SCAN relaxation of the stack in our DFT code, 10 runs (371 atoms): 237 to 922 s each on 16 vCPUs (AMD EPYC, Intel Xeon)."]}